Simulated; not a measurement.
{"material": "amorphous Zn₀.₆Sc₀.₄O₁.₀₃N₀.₁₁ on GaN", "family": "amorphous insulators on GaN and silicon carbide", "design": {"channel": "GaN", "host": "Zn", "guest": "Sc", "share": 0.4, "nitrogen": 0.1}, "what": "one cell of amorphous Zn₀.₆Sc₀.₄O₁.₀₃N₀.₁₁", "formula": "Sc23Zn35N7O59", "method": "Quenched from the melt with the learned potential PET-MAD, which also gave the vibrations, and relaxed with its cell in r²SCAN (our DFT code). The gap with vibrations is from one snapshot, so its difference from the gap at rest is noisy. A gap is at Γ. It passes over one filled level for every 20 anions, and up to as many empty ones that are spread over fewer than ten atoms. The optical permittivity is from r²SCAN in VASP.", "check_against_measurements": {"summary": "Barriers for holes were compared with 18 photoemission values from three groups, mostly of simple oxides on GaN. A change of insulator within one group's values was 0.63 eV off, against 1.03 eV for predicting no change, but among the metal oxides alone it was hardly better than predicting no change. Barriers for electrons failed the same check (1.6 eV off, no better than no change), and oxynitrides, the interface's own dipole and the other properties are unchecked.", "properties": {"barrier for holes": {"bar": "missed, with an error in a change of 0.63 eV, where 0.5 was allowed and predicting no change gives 1.03", "least_change_taken_as_resolved": "0.65 eV"}}, "failed": {"barrier for electrons": "an error in a change of 1.63 eV, against a bar of 0.50 and 1.60 for predicting no change"}}, "known_limit": "Against 12 measured cases on GaN and SiC, ten of this method's conduction edges were within about 0.8 eV, as often high as low. MgO's was about 3 eV too low, and that of an oxide of Al and Ti 1.5 eV too high. So a change in the barrier for electrons between insulators was no better than predicting none.", "caveats": ["By our own rule, a cell is partly crystallised if its cations' strongest Bragg peak is over half a perfect crystal's. Glassy ones have 0.15 to 0.4 of it, and some lie between.", "The hybrid's gaps of these glasses can miss those of real films by about 2 eV either way. Silica's is 9.9 eV against a measured 8.9 (Afanas'ev and Stesmans, 2000), and MgO's barriers on GaN are 2.3 eV for holes and 0.1 for electrons, against a measured 1.2 and 2.8 (Supardan and colleagues, 2019)."], "quench_ps": 14.7, "partly_crystallised": false, "density_g_cm3": 4.666, "optical_permittivity_zz": 4.353, "gap_ev": {"r2scan": 2.34, "hse06": 3.357, "dielectric_dependent_pbe0": 3.911, "dielectric_dependent_pbe0_with_vibrations": 3.77}, "cations": {"Sc": {"anions_around": 5.435, "median_bond_angstrom": 2.104}, "Zn": {"anions_around": 3.857, "median_bond_angstrom": 1.979}}, "largest_force_left_ev_angstrom": 0.048, "structure_from_learned_potential": {"lattice_angstrom": [[11.578, 0.0, 0.0], [0.0, 11.578, 0.0], [0.0, 0.0, 11.578]], "sites_fractional": [["O", 0.9839, 0.8703, 0.8068], ["Zn", 0.1963, 0.9731, 0.1562], ["N", 0.711, 0.1297, 0.4979], ["Zn", 0.5151, 0.466, 0.0912], ["Zn", 0.5923, 0.8203, 0.8193], ["Sc", 0.5586, 0.691, 0.4734], ["Sc", 0.0159, 0.8594, 0.4011], ["O", 0.3091, 0.3508, 0.2787], ["O", 0.3754, 0.5596, 0.0945], ["O", 0.876, 0.7885, 0.3079], ["Zn", 0.4961, 0.8904, 0.5793], ["Sc", 0.1161, 0.2546, 0.727], ["Zn", 0.8429, 0.0737, 0.4118], ["Zn", 0.7617, 0.8098, 0.5686], ["O", 0.0648, 0.6829, 0.3977], ["O", 0.3867, 0.0982, 0.0607], ["Sc", 0.38, 0.4445, 0.5728], ["Zn", 0.2774, 0.6771, 0.7503], ["Sc", 0.7247, 0.4941, 0.5741], ["O", 0.7508, 0.005, 0.2803], ["O", 0.6295, 0.8708, 0.4486], ["Sc", 0.8971, 0.6212, 0.3858], ["Sc", 0.9219, 0.8695, 0.1354], ["Zn", 0.2654, 0.9841, 0.4213], ["Sc", 0.4052, 0.9467, 0.9726], ["Zn", 0.2086, 0.3586, 0.4237], ["Sc", 0.7046, 0.8209, 0.2929], ["Zn", 0.2335, 0.452, 0.8145], ["O", 0.0783, 0.8707, 0.2244], ["O", 0.6955, 0.396, 0.4229], ["Zn", 0.4452, 0.0599, 0.219], ["O", 0.1473, 0.1415, 0.1539], ["Sc", 0.8469, 0.1809, 0.9557], ["O", 0.3593, 0.5223, 0.7225], ["O", 0.9986, 0.0332, 0.3984], ["O", 0.1578, 0.6489, 0.6215], ["O", 0.9192, 0.8479, 0.551], ["Sc", 0.3936, 0.2138, 0.8982], ["O", 0.1686, 0.8684, 0.5068], ["N", 0.4043, 0.0295, 0.569], ["N", 0.795, 0.1117, 0.7957], ["O", 0.7839, 0.3531, 0.917], ["Sc", 0.3412, 0.5302, 0.2679], ["Zn", 0.6235, 0.2676, 0.5401], ["Zn", 0.484, 0.124, 0.6777], ["Zn", 0.4715, 0.319, 0.3376], ["O", 0.3651, 0.0399, 0.8308], ["Zn", 0.8946, 0.9942, 0.7982], ["O", 0.7478, 0.8206, 0.119], ["O", 0.3302, 0.948, 0.2683], ["O", 0.741, 0.3334, 0.6436], ["O", 0.2437, 0.8918, 0.0166], ["O", 0.5071, 0.4729, 0.2739], ["O", 0.5595, 0.9306, 0.2171], ["Zn", 0.1246, 0.8485, 0.9148], ["Zn", 0.6297, 0.7267, 0.0451], ["O", 0.0073, 0.2281, 0.8826], ["Zn", 0.714, 0.5595, 0.8922], ["Sc", 0.8909, 0.724, 0.8673], ["Zn", 0.0228, 0.6123, 0.0448], ["O", 0.6548, 0.5107, 0.7522], ["O", 0.9395, 0.6657, 0.7182], ["O", 0.4037, 0.7578, 0.5171], ["O", 0.0657, 0.4283, 0.7583], ["Zn", 0.6695, 0.5088, 0.2906], ["O", 0.4527, 0.3151, 0.043], ["Sc", 0.6956, 0.9917, 0.099], ["O", 0.8726, 0.0152, 0.0529], ["O", 0.9935, 0.7727, 0.0086], ["O", 0.586, 0.9484, 0.9328], ["O", 0.4658, 0.7849, 0.0584], ["O", 0.297, 0.5236, 0.4432], ["O", 0.5695, 0.7012, 0.2955], ["Zn", 0.5798, 0.236, 0.1172], ["O", 0.2384, 0.3275, 0.5865], ["O", 0.9478, 0.338, 0.0979], ["O", 0.8945, 0.5565, 0.9511], ["Zn", 0.6603, 0.3357, 0.7932], ["Sc", 0.4347, 0.8, 0.2286], ["Zn", 0.94, 0.4026, 0.8642], ["O", 0.4632, 0.2978, 0.5101], ["Sc", 0.0513, 0.7912, 0.6573], ["O", 0.7415, 0.6539, 0.4734], ["O", 0.6837, 0.1476, 0.025], ["N", 0.5473, 0.1789, 0.2817], ["O", 0.6517, 0.5546, 0.0483], ["Zn", 0.0242, 0.5401, 0.64], ["Sc", 0.272, 0.9778, 0.6995], ["Sc", 0.8081, 0.4433, 0.0847], ["O", 0.1427, 0.0817, 0.6867], ["Zn", 0.3293, 0.1871, 0.5176], ["Sc", 0.3036, 0.2474, 0.1413], ["Sc", 0.6093, 0.0364, 0.3895], ["Sc", 0.0635, 0.1752, 0.3059], ["O", 0.2652, 0.2858, 0.8162], ["N", 0.1181, 0.5602, 0.1644], ["O", 0.2998, 0.7038, 0.2932], ["Zn", 0.6376, 0.0919, 0.8577], ["Sc", 0.2413, 0.6971, 0.4728], ["O", 0.0649, 0.3516, 0.3501], ["O", 0.2152, 0.3393, 0.0372], ["Zn", 0.0844, 0.108, 0.5321], ["O", 0.7206, 0.7324, 0.8887], ["N", 0.205, 0.1444, 0.4131], ["Zn", 0.2224, 0.503, 0.0449], ["Zn", 0.0214, 0.4369, 0.2171], ["O", 0.8879, 0.2287, 0.3394], ["Sc", 0.7251, 0.2628, 0.3185], ["Zn", 0.816, 0.176, 0.6399], ["O", 0.6177, 0.7966, 0.655], ["O", 0.8397, 0.5323, 0.2464], ["Zn", 0.1369, 0.709, 0.237], ["Zn", 0.9397, 0.3374, 0.4718], ["O", 0.9781, 0.2284, 0.5954], ["O", 0.9096, 0.4958, 0.5203], ["Zn", 0.3738, 0.673, 0.9679], ["Zn", 0.5149, 0.5999, 0.7264], ["Zn", 0.0782, 0.2474, 0.0304], ["O", 0.223, 0.6026, 0.9048], ["N", 0.54, 0.2176, 0.7951], ["O", 0.5419, 0.5407, 0.5576], ["O", 0.4461, 0.7239, 0.8209], ["O", 0.2037, 0.8316, 0.7618], ["O", 0.6947, 0.3527, 0.1741]]}, "structure_after_r2scan": {"lattice_angstrom": [[11.381, 0.066, 0.285], [0.066, 11.619, 0.134], [0.285, 0.134, 11.754]], "sites_fractional": [["O", 0.9882, 0.8762, 0.8052], ["Zn", 0.2002, 0.9726, 0.1478], ["N", 0.7045, 0.1299, 0.5085], ["Zn", 0.5241, 0.4645, 0.091], ["Zn", 0.5819, 0.8037, 0.8075], ["Sc", 0.553, 0.6871, 0.4857], ["Sc", 0.0091, 0.8562, 0.3979], ["O", 0.3094, 0.3492, 0.274], ["O", 0.3802, 0.5612, 0.0902], ["O", 0.8793, 0.7808, 0.3039], ["Zn", 0.4824, 0.8862, 0.5779], ["Sc", 0.1115, 0.2633, 0.7171], ["Zn", 0.8439, 0.0783, 0.4248], ["Zn", 0.7553, 0.8009, 0.5711], ["O", 0.0653, 0.6799, 0.3946], ["O", 0.3917, 0.0971, 0.0704], ["Sc", 0.3692, 0.4397, 0.5712], ["Zn", 0.272, 0.6762, 0.7555], ["Sc", 0.7221, 0.4924, 0.5753], ["O", 0.7616, 0.0015, 0.2998], ["O", 0.6265, 0.8711, 0.4569], ["Sc", 0.8991, 0.615, 0.3814], ["Sc", 0.9309, 0.8642, 0.1356], ["Zn", 0.2442, 0.9791, 0.4059], ["Sc", 0.405, 0.9571, 0.9711], ["Zn", 0.2095, 0.3415, 0.4192], ["Sc", 0.706, 0.8168, 0.3048], ["Zn", 0.2172, 0.4543, 0.813], ["O", 0.0826, 0.8695, 0.2234], ["O", 0.6947, 0.4015, 0.4217], ["Zn", 0.4511, 0.0576, 0.2243], ["O", 0.1496, 0.1427, 0.1548], ["Sc", 0.8469, 0.1756, 0.9512], ["O", 0.3465, 0.5226, 0.7171], ["O", 0.0021, 0.0328, 0.402], ["O", 0.1535, 0.6533, 0.6232], ["O", 0.9123, 0.8468, 0.5494], ["Sc", 0.3807, 0.229, 0.8989], ["O", 0.1585, 0.8633, 0.4967], ["N", 0.4083, 0.0345, 0.5946], ["N", 0.8106, 0.1096, 0.7973], ["O", 0.7837, 0.3496, 0.9213], ["Sc", 0.3381, 0.5291, 0.2659], ["Zn", 0.6186, 0.2729, 0.5411], ["Zn", 0.492, 0.1248, 0.6931], ["Zn", 0.4724, 0.3167, 0.3327], ["O", 0.3334, 0.0634, 0.8501], ["Zn", 0.9569, 0.0341, 0.7746], ["O", 0.7499, 0.8302, 0.1258], ["O", 0.3277, 0.9457, 0.263], ["O", 0.7349, 0.3333, 0.6414], ["O", 0.2457, 0.883, 0.0114], ["O", 0.5082, 0.4703, 0.2667], ["O", 0.5664, 0.9296, 0.2384], ["Zn", 0.1269, 0.8478, 0.91], ["Zn", 0.6401, 0.7348, 0.048], ["O", 0.0137, 0.2219, 0.884], ["Zn", 0.7175, 0.563, 0.8917], ["Sc", 0.8898, 0.7356, 0.8686], ["Zn", 0.048, 0.6087, 0.018], ["O", 0.6573, 0.5107, 0.7582], ["O", 0.9317, 0.6757, 0.719], ["O", 0.3959, 0.7625, 0.5062], ["O", 0.054, 0.4289, 0.752], ["Zn", 0.6616, 0.5282, 0.3], ["O", 0.4605, 0.3168, 0.0469], ["Sc", 0.7156, 0.004, 0.1336], ["O", 0.8858, 0.0223, 0.0722], ["O", 0.9965, 0.7716, 0.0057], ["O", 0.5526, 0.9484, 0.8732], ["O", 0.4752, 0.7977, 0.0666], ["O", 0.2975, 0.522, 0.4406], ["O", 0.5748, 0.6948, 0.3054], ["Zn", 0.5878, 0.2322, 0.1116], ["O", 0.2283, 0.3224, 0.5799], ["O", 0.9628, 0.3538, 0.0884], ["O", 0.8967, 0.5616, 0.9473], ["Zn", 0.6628, 0.3357, 0.8002], ["Sc", 0.4396, 0.8015, 0.2364], ["Zn", 0.9385, 0.4052, 0.8719], ["O", 0.4581, 0.2974, 0.5031], ["Sc", 0.0487, 0.7985, 0.6542], ["O", 0.7401, 0.6532, 0.4694], ["O", 0.6778, 0.1257, 0.0199], ["N", 0.5536, 0.1751, 0.2818], ["O", 0.6588, 0.5603, 0.0515], ["Zn", 0.0145, 0.5483, 0.6403], ["Sc", 0.2673, 0.9938, 0.7181], ["Sc", 0.8131, 0.452, 0.0875], ["O", 0.1136, 0.0747, 0.6934], ["Zn", 0.3375, 0.1727, 0.5144], ["Sc", 0.3112, 0.2441, 0.1426], ["Sc", 0.6104, 0.0383, 0.4011], ["Sc", 0.063, 0.1753, 0.3059], ["O", 0.2619, 0.2932, 0.7983], ["N", 0.1246, 0.561, 0.1572], ["O", 0.3018, 0.7011, 0.2899], ["Zn", 0.6467, 0.0843, 0.8526], ["Sc", 0.2357, 0.6937, 0.4689], ["O", 0.0651, 0.3509, 0.3463], ["O", 0.2345, 0.326, 0.0198], ["Zn", 0.0826, 0.1095, 0.5321], ["O", 0.7148, 0.7375, 0.8895], ["N", 0.2099, 0.1441, 0.4134], ["Zn", 0.2361, 0.4894, 0.0451], ["Zn", 0.027, 0.4391, 0.2138], ["O", 0.8874, 0.2288, 0.3404], ["Sc", 0.7251, 0.2715, 0.3162], ["Zn", 0.8085, 0.1748, 0.6428], ["O", 0.6011, 0.7704, 0.647], ["O", 0.836, 0.5297, 0.2475], ["Zn", 0.1387, 0.7053, 0.2305], ["Zn", 0.9376, 0.3404, 0.4703], ["O", 0.9759, 0.2313, 0.591], ["O", 0.9084, 0.4974, 0.522], ["Zn", 0.3808, 0.686, 0.983], ["Zn", 0.5067, 0.5824, 0.7337], ["Zn", 0.0844, 0.2455, 0.0265], ["O", 0.1969, 0.5931, 0.9066], ["N", 0.5405, 0.22, 0.805], ["O", 0.5376, 0.5331, 0.5632], ["O", 0.436, 0.7064, 0.8293], ["O", 0.2131, 0.8355, 0.7562], ["O", 0.7059, 0.3399, 0.1639]]}, "run_times": ["r²SCAN and HSE06 on the channel's crystal in our DFT code (4 atoms): 11 s on 16 vCPUs (Intel Xeon).", "melt, quench and vibrations of the glass with PET-MAD, 6 runs (124 atoms): 908 to 1,030 s each on 4 vCPUs (Intel Xeon).", "r²SCAN relaxation of the glass in our DFT code, 6 runs (124 atoms): 237 to 978 s each on 16 vCPUs (Intel Xeon).", "levels of the glass in our DFT code, once with HSE06 and twice with dielectric-dependent PBE0, 6 runs (124 atoms): 455 to 862 s each on 16 vCPUs (AMD EPYC, Intel Xeon).", "melt and quench of the insulator on the channel with PET-MAD, 10 runs (305 atoms): 1,320 to 2,034 s each on 16 vCPUs (AMD EPYC).", "r²SCAN relaxation of the stack in our DFT code, 10 runs (395 atoms): 341 to 749 s each on 16 vCPUs (AMD EPYC, Intel Xeon)."]}